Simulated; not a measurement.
{"formula": "Mn4GaAl3", "space_group": "Pmmm", "property": "orbital make-up of the electronic states", "method": {"name": "r²SCAN, with Löwdin's projections of the states", "program": "our DFT code", "known_error": "In our tests on 61 crystals, our DFT code and VASP agreed within 0.05 eV on a centre and 1 point on a share nine times in ten, but another choice of orbitals often changes a share by 10 to 60% of itself, and typically moves a centre by 0.1 eV, or by 0.3 for an early metal's d and 0.7 for a metal's p."}, "notes": ["Our DFT code projects the states on free atoms' orbitals, made orthogonal by Löwdin's method, and our own script averages over energy, so counts and shares are approximate.", "A shell's centre is the mean energy of the middle 80% of its filled states, over all its element's atoms, and its marks are the means around their 10% and 90% points. Its count includes its share of the bonds, so a formally empty shell has one too.", "Energies are from the Fermi level, and states are counted down to −12 eV, or −17 for Ga 4s, Ga 4p and Al 3p. A shell may have gaps between its marks, so its centre is a mean and needn't be a level. Weight in a distant band can pull a mark far out, and the centre too.", "Densities of states are of both spins, and are converged to about 5%, except beside narrow peaks and in dips. Those at the Fermi level are averaged over about 0.1 eV, so beside a steep edge they take in its tail.", "The rest of the states lies in shells that aren't named, such as most elements' outer s, or in no orbital, as between the atoms. Most metals' empty p shells aren't projected on, so their neighbours' counts and shares take in part of that weight.", "The remaining notes are on the crystal's structure and ground state.", "r²SCAN can give a metal moments that are too large, or that the real one lacks, and can choose the wrong order.", "r²SCAN's large moments on Mn made several metals' volumes over 5% too large in our tests."], "caution": "The crystal's structure or ground state is in some doubt; see the notes after the results.", "structure": {"cell": {"a": 3.614, "b": 3.927, "c": 7.858}, "sites": [["Mn", "1a", 0, 0, 0], ["Mn", "1c", 0, 0, 0.5], ["Mn", "2r", 0, 0.5, 0.2491], ["Ga", "1f", 0.5, 0.5, 0], ["Al", "1h", 0.5, 0.5, 0.5], ["Al", "2s", 0.5, 0, 0.252]], "relaxed_in": "r²SCAN", "starting_structure": "a calculated one from the Alexandria database"}, "values": {"filled_shells": {"Mn 3d": {"electrons_per_atom": 5.8, "centre_eV": -2.42, "lower_mark_eV": -4.3, "upper_mark_eV": -0.7}, "Ga 4s": {"electrons_per_atom": 1.1, "centre_eV": -7.3, "lower_mark_eV": -9.9, "upper_mark_eV": -3.1}, "Ga 4p": {"electrons_per_atom": 2.6, "centre_eV": -3.72, "lower_mark_eV": -7.5, "upper_mark_eV": -0.9}, "Al 3p": {"electrons_per_atom": 2.5, "centre_eV": -3.72, "lower_mark_eV": -7.8, "upper_mark_eV": -0.8}}, "states_at_the_fermi_level_per_eV_per_atom": 0.35, "mean_states_per_eV_per_atom_in_ranges_from_the_fermi_level": {"−1.5 to 0 eV": 0.64, "−0.3 to 0 eV": 0.33, "0 to 0.3 eV": 0.41, "0 to 1.5 eV": 0.43}, "shares_at_the_fermi_level_percent": {"Mn 3d": 62, "Al 3p": 22, "Ga 4p": 7, "the rest": 9}, "states_at_the_fermi_level_per_eV_per_atom_of_its_element": {"Mn 3d": 0.43, "Ga 4s": 0.006, "Ga 4p": 0.2, "Al 3p": 0.21}}, "ground_state": {"method": "r²SCAN", "program": "our DFT code", "energy_above_hull_meV_per_atom": 0, "magnetic_order": "antiferromagnetic"}, "notes_on_the_results": {"notes": ["Within 1.5 eV of the Fermi level the density of states, per eV and atom and averaged over about 0.1 eV, is highest (1.10) at −0.70 eV. It stays above half of that from −1.13 to −0.38 eV. Within 1.5 eV of the Fermi level it is lowest (0.29) at +1.10 eV.", "The remaining notes are on the crystal's structure and ground state.", "Against the structure on which the magnetic orders were first compared, the lowest one's relaxation strains the crystal by up to 2.9%."]}, "run_times": {"this_property": ["Our DFT code, r²SCAN single point with density of states (16 atoms, 225 k-points, 1,377-point k-mesh for the density of states, spin-polarised): 37 s on 16 vCPUs (AMD EPYC)."]}}